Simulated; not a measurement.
{"formula": "Hf", "space_group": "P6/mmm", "property": "core-level shift in X-ray photoemission", "of": {"line": "Hf 4f", "reference": "hafnium, in space group 194"}, "method": {"name": "r²SCAN without spin–orbit coupling, with a core electron lifted to the Fermi level on one atom in a supercell of 36 atoms, and the valence electrons relaxed (ΔSCF). Our own script subtracts the reference crystal's result", "program": "VASP 6.6.1", "known_error": "In our tests on 43 lines of metals it missed the measured shifts by 0.3 eV on average, and Pd's and Pt's in intermetallics were about 0.6 too high."}, "notes": ["The sites of Hf are numbered as the structure lists them, and a value without a site is the mean over its atoms.", "A positive shift is a higher binding energy than the reference's. The initial-state part is from the level's depth in the ground state, and the screening part is positive where the hole is screened less well than in the reference. Satellites, vibrations and surfaces are left out.", "The level's depth is from the crystal's own cell, and the screening part from two runs of the supercell with the same settings, with the hole and without. There the hole's atom is a species of its own, and the others may have softer PAW files.", "The reference was calculated at its measured structure."], "values": {"binding_energy_from_the_fermi_level_eV": 14.01, "binding_energy_shift_eV": -0.19, "initial_state_part_eV": -0.17, "screening_part_eV": -0.01, "binding_energy_from_the_fermi_level_by_site_eV": {"Hf1": 14.34, "Hf2": 13.85}, "binding_energy_shift_by_site_eV": {"Hf1": 0.14, "Hf2": -0.35}, "initial_state_part_by_site_eV": {"Hf1": 0.06, "Hf2": -0.29}, "screening_part_by_site_eV": {"Hf1": 0.08, "Hf2": -0.06}, "counted_from": "the Fermi level", "reference_counted_from": "the Fermi level"}, "structure": {"cell": {"a": 4.974, "c": 3.089}, "sites": [["Hf", "1a", 0, 0, 0], ["Hf", "2d", "1/3", "2/3", 0.5]], "relaxed_in": "r²SCAN", "starting_structure": "a calculated one from the Open Quantum Materials Database"}, "ground_state": {"method": "r²SCAN", "program": "our DFT code", "energy_above_hull_meV_per_atom": 34, "magnetic_order": "none"}, "notes_on_the_results": {"notes": ["The remaining notes are on the crystal's structure and ground state.", "Another structure of this formula, a measured one (COD 1539076) in space group P6_3/mmc, lies 34 meV per atom below the crystal."]}, "run_times": {"this_property": ["VASP, r²SCAN ground state with its core levels, 2 runs: 29 s (2 atoms, 5,733 k-points) and 66 s (3 atoms, 4,116 k-points) on 16 vCPUs (AMD EPYC).", "VASP, r²SCAN ΔSCF core-level binding energy from a ground state and a core-hole run, 3 runs (36 atoms): from 8.0 min (48 k-points) to 14 min (4×4×4 k-mesh) on 16 vCPUs (AMD EPYC), summing to 34 min.", "Together these used 9.5 vCPU-hours.", "Its runs, timed or not, include those on its reference."]}}